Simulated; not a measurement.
{"formula": "Eu2H2ICl", "space_group": "P4mm", "property": "relaxed structure and formation energy", "method": {"name": "r²SCAN", "program": "dft", "known_error": "On oxides and halides in our tests, it missed measured formation enthalpies by 0.07 eV per atom and volumes by 1% on average. Its competing phases and elements may have used any of our builds. Put on one zero, their energies agreed within 0.13 meV per atom in nine of ten, but about one magnetic run in fifty ended in another state."}, "notes": ["A learned potential took the relaxation's first steps, and DFT finished it. No distortion of lower symmetry was looked for, except any that an order of spins or orbitals brings, so the crystal may be unstable against one.", "The values with spin–orbit coupling rest on a further run, with no atom moved and the spins started along c. All the others leave it out.", "The hull is built from a list of measured and predicted phases of these elements, in the same method. Most of those were relaxed by a learned potential and then loosely by DFT, which in a few left the potential's cell as it was.", "The formation energy leaves out zero-point energy, which matters with so much hydrogen.", "A label such as Eu1 counts that element's sites, in the structure's order.", "Our list of phases has no other structure of this formula, so none was compared.", "r²SCAN can make the volume of a compound of divalent Eu 5% too small.", "With spin–orbit coupling a gap in r²SCAN is usually too narrow, so it needn't be nearer the real one than the gap without.", "r²SCAN can choose the wrong magnetic order, or give one to a crystal that really has none."], "values": {"formation_energy_eV_per_atom": -1.536, "energy_above_hull_meV_per_atom": 15, "cohesive_energy_eV_per_atom": 3.47, "band_gap_eV": 0.77, "gap_is_direct": false, "least_direct_gap_eV": 0.79, "density_g_per_cm3": 5.86, "volume_Å3_per_atom": 22.12, "magnetic_order": "ferromagnetic", "kind_of_order_is_decided_in_this_method": true, "net_moment_μB_per_formula_unit": 14.0, "formation_energy_with_spin_orbit_eV_per_atom": -1.529, "band_gap_with_spin_orbit_eV": 0.5, "dimensions_of_bonding": 3, "is_polar": true, "nearest_neighbours_Å": {"Eu–H": 2.38, "Eu–Cl": 3.02, "Eu–I": 3.36}, "neighbours": {"Eu1": "4 H at 2.51 Å, 4 Cl at 3.02 Å and 1 I at 3.53 Å", "Eu2": "4 H at 2.38 Å and 4 I at 3.36 Å [EuH₄I₄ square antiprism]", "H": "4 Eu (2 at 2.38 and 2 at 2.51 Å)", "I": "5 Eu (4 at 3.36 and 1 at 3.53 Å)", "Cl": "4 Eu at 3.02 Å"}, "shortest_distances_of_other_pairs_Å": {"Eu–Eu": 3.93}, "lowest_mixture_of_other_formulas": [{"formula": "EuHCl", "space_group": "P4/nmm", "share_of_atoms": 0.5, "formation_energy_eV_per_atom": -1.776, "structure_is_from": "the Materials Project"}, {"formula": "EuHI", "space_group": "P4/nmm", "share_of_atoms": 0.5, "formation_energy_eV_per_atom": -1.327, "structure_is_by_analogy": true}], "energy_above_that_mixture_meV_per_atom": 15}, "structure": {"cell": {"a": 4.107, "c": 7.869}, "sites": [["Eu", "1a", 0, 0, 0], ["Eu", "1b", 0.5, 0.5, 0.336], ["H", "2c", 0.5, 0, 0.1824], ["I", "1a", 0, 0, 0.5514], ["Cl", "1b", 0.5, 0.5, 0.8933]], "relaxed_in": "r²SCAN", "before_relaxation": {"source": "a calculated one from the Open Quantum Materials Database", "space_group": "P4mm", "cell": {"a": 4.053, "c": 7.747}, "sites": [["Eu", "1a", 0, 0, 0], ["Eu", "1b", 0.5, 0.5, 0.3337], ["H", "2c", 0.5, 0, 0.1808], ["I", "1a", 0, 0, 0.5465], ["Cl", "1b", 0.5, 0.5, 0.898]]}}, "notes_on_the_results": {"notes": ["Through its 4 H, 1 I and 4 Cl, Eu1 shares faces with 4 Eu, edges with 4 Eu, and corners with 8 Eu. Through its 4 H and 4 I, Eu2 shares faces with 4 Eu, edges with 4 Eu, and corners with 8 Eu.", "The formation energy is relative to distorted bcc Eu (antiferromagnetic in r²SCAN), H₂ molecules, solid I₂ and Cl₂ molecules.", "The band gap is indirect, from a point near k = (0.32, 0, 0) to Z. Both edges of the gap belong to the majority spin. The least direct gap within one spin lies at Z. r²SCAN puts europium's filled 4f states too high, so the real gap may be much wider than r²SCAN's. Here k is in the reciprocal axes of the conventional cell."]}, "run_times": {"relaxation_and_ground_state": ["The learned potential PET-OMat, first guess at the structure, which DFT may not use (6 atoms): 7 s on 4 vCPUs (AMD EPYC).", "r²SCAN single point, 13 runs (spin-polarised): from 10 s (6 atoms, 100 k-points, light settings) to 62 s (24 atoms, 32 k-points, light settings) on 4 vCPUs (Intel Xeon), summing to 6.2 min.", "r²SCAN single point, 3 runs (spin-polarised): from 13 s (24 atoms, 32 k-points, light settings) to 52 s (24 atoms, 128 k-points) on 16 vCPUs (Intel Xeon), summing to 79 s.", "r²SCAN relaxation (6 atoms, 150 k-points, spin-polarised, 6 steps): 51 s on 4 vCPUs (Intel Xeon).", "r²SCAN single point with band energies (6 atoms, 512 k-points, bands at 109 k-points, spin-polarised): 28 s on 16 vCPUs (Intel Xeon).", "r²SCAN single point with band energies, 3 runs (6 atoms, spin-polarised): from 14 s (100 k-points, bands at 15 k-points) to 39 s (512 k-points, bands at 24 k-points) on 4 vCPUs (Intel Xeon), summing to 84 s.", "r²SCAN+SOC single point with band energies (6 atoms, 100 k-points, bands at 15 k-points): 33 s on 4 vCPUs (Intel Xeon).", "r²SCAN+SOC single point with band energies (6 atoms, 100 k-points, with a search for the band edges over many further k-points): 12 s on 16 vCPUs (Intel Xeon).", "Together these used 68 vCPU-minutes."]}}